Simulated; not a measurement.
{"formula": "K3Be2PaO6", "space_group": "P-3m1", "property": "electric field gradients and quadrupole couplings", "method": {"name": "r²SCAN", "program": "dft", "known_error": "In our tests on 74 crystals, 83 quadrupole couplings of various elements lay typically 10% from the measured ones, and within 25% four times in five, though small ones can be far off."}, "notes": ["The gradients are for atoms at rest. Vzz is the tensor's principal value of largest size. A coupling is the size of eQVzz/h, for the isotope's tabulated quadrupole moment Q (Stone, IAEA, INDC(NDS)-0833, 2021). A site's number counts its element's sites in the structure's order. The gradients are calculated with harder PAW data than usual, which can change the gradients at elements other than Pa by about a tenth.", "Spin–orbit coupling is left out, which can move the gradients at and beside Pa. In our tests it moved some heavy elements' by next to nothing, and Bi's in Bi₂Se₃ by over half.", "The remaining notes are on the crystal's structure and ground state.", "Few compounds of Pa have been made, so a missing competing phase is likelier than usual.", "Where empty 5f levels set the gap, that in r²SCAN can be far narrower than a hybrid functional's, and we haven't tested it against measurement."], "structure": {"cell": {"a": 5.685, "c": 6.906}, "sites": [["K", "1a", 0, 0, 0], ["K", "2d", "1/3", "2/3", 0.2614], ["Be", "2d", "1/3", "2/3", 0.6965], ["Pa", "1b", 0, 0, 0.5], ["O", "6i", 0.1766, 0.8234, 0.692]], "relaxed_in": "r²SCAN", "starting_structure": "a calculated one from the Alexandria database"}, "values": {"sites": {"K1": {"Vzz_1e21_V_per_m2": -4.31, "asymmetry": 0.0, "isotope": "39K", "quadrupole_coupling_size_MHz": 6.29, "highest_NQR_line_MHz": 3.14}, "K2": {"Vzz_1e21_V_per_m2": 5.05, "asymmetry": 0.0, "isotope": "39K", "quadrupole_coupling_size_MHz": 7.37, "highest_NQR_line_MHz": 3.69}, "Be": {"Vzz_1e21_V_per_m2": 1.37, "asymmetry": 0.0, "isotope": "9Be", "quadrupole_coupling_size_MHz": 1.76, "highest_NQR_line_MHz": 0.878}, "Pa": {"Vzz_1e21_V_per_m2": -17.8, "asymmetry": 0.0, "Vzz_axis": "along c"}, "O": {"Vzz_1e21_V_per_m2": -1.88, "asymmetry": 0.53, "isotope": "17O", "quadrupole_coupling_size_MHz": 1.17, "highest_NQR_line_MHz": 0.333}}}, "ground_state": {"method": "r²SCAN", "program": "dft", "energy_above_hull_meV_per_atom": 54, "magnetic_order": "none"}, "run_times": {"this_property": ["r²SCAN single point with electric field gradients (12 atoms, 243 k-points, 800 eV cutoff): 16 s on 4 vCPUs (AMD EPYC)."]}}